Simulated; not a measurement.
{"formula": "SrLaMnO4", "space_group": "Cmcm", "property": "phonon spectrum", "method": {"name": "harmonic phonons by finite displacements in r²SCAN+U", "program": "Our DFT code for the forces and phonopy 4.13 for the interpolation, with our own scripts for the force constants and sums", "known_error": "In our tests of r²SCAN, 11 of 136 crystals with a measured structure had an imaginary mode, and in 7 crystals whose lowest mode was at 20i to 73i cm⁻¹, VASP's lay within 9 cm⁻¹ of it."}, "notes": ["The force constants are from frozen waves at 6 distinct wavevectors, on a superlattice that is at least 10 Å across.", "The electrons are smeared by 0.15 eV, which weakens any anomaly that comes from the Fermi surface.", "The zone's boundary is listed only where a wave doubles the cell.", "r²SCAN can invent an imaginary mode in a magnetic metal: in our test it gave a stable ferromagnet (hcp Co) a large one, in two programs.", "The k-points can move a metal's low modes far: in our tests a denser mesh raised one by half in one metal, and made a large imaginary one real in another.", "The dispersion's lines are in the reciprocal axes of the conventional cell, and run from Γ up to the wave that doubles the primitive cell. A point with * is interpolated, which is least sure for the lowest branches, and can make a real mode imaginary.", "A negative frequency is an imaginary one.", "Wavevectors q are in the reciprocal axes of the conventional cell. After ≡ comes the shortest equivalent one.", "The remaining notes are on the crystal's structure and ground state.", "r²SCAN+U can choose the wrong magnetic order, or give one to a crystal that really has none."], "caution": "Some of these results are doubtful; see the notes after them.", "values": {"has_imaginary_modes": true, "most_imaginary_frequency_cm-1": -394, "most_imaginary_at": "Γ", "highest_frequency_cm-1": 661, "optical_frequencies_at_gamma_cm-1": [-394, -52, -33, 46, 73, 128, 130, 136, 136, 145, 155, 157, 158, 179, 197, 200, 212, 222, 222, 237, 243, 243, 249, 270, 287, 325, 337, 343, 359, 360, 378, 415, 418, 460, 464, 488, 569, 654, 654], "frequencies_at_zone_boundary_cm-1": {"q = (1, 0, 0) ≡ (0, 1, 0)": [-387, -97, -84, 52, 57, 65, 79, 104, 109, 118, 128, 137, 145, 146, 156, 159, 162, 166, 179, 192, 217, 218, 232, 234, 254, 258, 269, 288, 291, 324, 343, 356, 361, 410, 414, 418, 420, 470, 494, 569, 654, 654], "q = (1, 0, 1/2) ≡ (0, 1, 1/2)": [-21, -21, 59, 59, 78, 78, 127, 127, 134, 134, 144, 144, 154, 154, 188, 188, 198, 198, 200, 200, 250, 250, 260, 260, 273, 273, 307, 307, 319, 319, 360, 360, 394, 394, 435, 435, 456, 456, 556, 556, 587, 587], "q = (0, 0, 1/2)": [30, 30, 96, 96, 101, 101, 109, 109, 119, 119, 144, 144, 158, 158, 184, 184, 200, 200, 211, 211, 244, 244, 248, 248, 288, 288, 319, 319, 322, 322, 356, 356, 360, 360, 446, 446, 481, 481, 556, 556, 587, 587], "q = (1/2, 1/2, 0)": [49, 65, 68, 71, 88, 93, 111, 115, 134, 139, 140, 147, 155, 176, 177, 182, 200, 201, 206, 215, 244, 247, 254, 257, 260, 281, 313, 314, 318, 319, 360, 362, 370, 401, 420, 428, 470, 486, 555, 556, 587, 587], "q = (1/2, 1/2, 1/2)": [81, 81, 90, 90, 99, 99, 116, 116, 130, 130, 154, 154, 171, 171, 194, 194, 213, 213, 239, 239, 245, 245, 282, 282, 293, 293, 319, 319, 327, 327, 340, 340, 403, 403, 428, 428, 474, 474, 494, 494, 646, 646]}, "dispersion_cm-1": {"(ζ, 0, 0)": {"ζ = 0": [-394, -52, -33, 0, 0, 0, 46, 73, 128, 130, 136, 137, 145, 155, 157, 158, 179, 197, 200, 212, 222, 222, 237, 243, 243, 249, 270, 287, 325, 337, 343, 359, 359, 378, 415, 418, 460, 464, 488, 569, 654, 654], "ζ = 1/2*": [41, 47, 59, 70, 92, 102, 106, 117, 127, 132, 138, 152, 165, 173, 180, 194, 197, 202, 204, 213, 238, 239, 252, 268, 270, 295, 306, 308, 320, 324, 340, 359, 363, 390, 435, 446, 475, 476, 554, 556, 587, 587], "ζ = 1": [-387, -97, -84, 52, 57, 65, 79, 104, 109, 118, 128, 137, 145, 146, 156, 159, 162, 166, 179, 192, 217, 218, 232, 234, 254, 258, 269, 288, 291, 324, 343, 356, 361, 410, 414, 418, 420, 470, 494, 569, 654, 654]}, "(0, ζ, 0)": {"ζ = 0": [-394, -52, -33, 0, 0, 0, 46, 73, 128, 130, 136, 137, 145, 155, 157, 158, 179, 197, 200, 212, 222, 222, 237, 243, 243, 249, 270, 287, 325, 337, 343, 359, 359, 378, 415, 418, 460, 464, 488, 569, 654, 654], "ζ = 1/2*": [-391, -65, 23, 28, 42, 52, 63, 72, 127, 128, 129, 141, 150, 153, 154, 158, 162, 191, 191, 196, 210, 217, 248, 252, 253, 264, 269, 270, 302, 335, 336, 357, 360, 380, 416, 417, 445, 471, 488, 569, 654, 654], "ζ = 1": [-387, -97, -84, 52, 57, 65, 79, 104, 109, 118, 128, 137, 145, 146, 156, 159, 162, 166, 179, 192, 217, 218, 232, 234, 254, 258, 269, 288, 291, 324, 343, 356, 361, 410, 414, 418, 420, 470, 494, 569, 654, 654]}, "(0, 0, ζ)": {"ζ = 0": [-394, -52, -33, 0, 0, 0, 46, 73, 128, 130, 136, 137, 145, 155, 157, 158, 179, 197, 200, 212, 222, 222, 237, 243, 243, 249, 270, 287, 325, 337, 343, 359, 359, 378, 415, 418, 460, 464, 488, 569, 654, 654], "ζ = 1/4*": [-121, -18, 46, 54, 72, 78, 84, 86, 128, 129, 132, 144, 147, 161, 171, 178, 190, 205, 206, 210, 217, 229, 240, 248, 248, 251, 287, 293, 312, 338, 353, 354, 365, 384, 409, 410, 455, 461, 492, 567, 632, 650], "ζ = 1/2": [30, 30, 96, 96, 101, 101, 109, 109, 119, 119, 144, 144, 158, 158, 184, 184, 200, 200, 211, 211, 244, 244, 248, 248, 288, 288, 319, 319, 322, 322, 356, 356, 360, 360, 446, 446, 481, 481, 556, 556, 587, 587]}}, "density_of_states": {"bin_width_cm-1": 40, "percent_of_modes": [1, 7, 10, 12, 10, 10, 10, 7, 7, 6, 5, 4, 3, 1, 2, 2, 2], "percent_imaginary": 1.7}, "mean_frequency_cm-1": null, "zero_point_energy_meV_per_atom": null, "vibrational_entropy_J_per_K_mol_atoms": null, "isochoric_heat_capacity_J_per_K_mol_atoms": null}, "structure": {"cell": {"a": 5.419, "b": 12.848, "c": 5.433}, "sites": [["Sr", "4c", 0, 0.1055, 0.25], ["La", "4c", 0, 0.3909, 0.25], ["Mn", "4c", 0, 0.7534, 0.25], ["O", "4c", 0, 0.5732, 0.25], ["O", "4c", 0, 0.9154, 0.25], ["O", "8d", 0.25, 0.25, 0]], "relaxed_in": "r²SCAN+U (U = 1.7 eV on Mn)", "starting_structure": "a calculated one from the Alexandria database"}, "ground_state": {"method": "r²SCAN+U", "program": "our DFT code", "energy_above_hull_meV_per_atom": 9, "magnetic_order": "ferromagnetic", "kind_of_order_is_decided_in_this_method": false}, "notes_on_the_results": {"notes": ["The imaginary modes weren't calculated again with more k-points, although too few can make one where the bands are steep.", "There are imaginary modes at 3 of the 6 wavevectors that were calculated. The lowest calculated mode is 394i cm⁻¹ at Γ. It has 100% of its kinetic energy on O. O moves furthest. So the crystal, as calculated, would distort at 0 K.", "The sums over the modes don't count as values, since they need every mode to be real. With every imaginary mode, which is 1.7% of all, taken as a real one of the same size, the sums over the zone give a mean frequency of 263 cm⁻¹, a zero-point energy of 49.0 meV per atom, and at 298 K an entropy of 25.8 and a heat capacity of 21.3 J/(K·mol of atoms).", "It's calculated as a metal, without LO–TO splitting, so if the real crystal has a gap, the top of each band of modes may be too low.", "The forces are those of its calculated ferromagnetic order at 0 K.", "The remaining notes are on the crystal's structure and ground state.", "The crystal lies 9 meV per atom above another structure of this formula, one from our own calculations in space group Cmmm.", "The magnetic order is undecided, since the lowest states are too close to rank with confidence.", "The crystal comes out as a metal with its U, which suits insulators: a U favours moments, and an order of charges or orbitals that would open a gap can be missed."]}, "run_times": {"this_property": ["Our DFT code, r²SCAN+U single point, 64 runs (spin-polarised): from 32 s (14 atoms, 256 k-points) to 4.7 min (28 atoms, 128 k-points) on 16 vCPUs, summing to 2.3 h.", "phonopy, phonon spectrum and thermal properties from given force constants (14 atoms): 2 s on 4 vCPUs (AMD EPYC).", "phonopy, phonon density of states from given force constants (14 atoms): 2 s on 4 vCPUs (AMD EPYC).", "phonopy, phonon dispersion from given force constants (14 atoms): 1 s on 4 vCPUs (AMD EPYC).", "Together these used 37 vCPU-hours."]}}